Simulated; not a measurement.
{"formula": "RuSb", "space_group": "Pnma", "property": "Raman spectrum", "method": {"name": "harmonic modes at Γ, from force constants by perturbation theory in r²SCAN", "program": "The DFT code, with our own scripts for the modes and their symmetries", "known_error": "In our tests on 8 metals, half of 23 measured Raman lines were met within 2.1%, but three were 13 to 15% off."}, "notes": ["Only a few kinds of bond are examined in naming a mode's motion, so it may also stretch others.", "The lines' areas aren't calculated.", "The k-points can move a metal's low modes far: in our tests a denser mesh raised one by half in one metal, and made a large imaginary one real in another.", "The values leave out spin–orbit coupling."], "caution": "Some of these results are doubtful; see the notes after them.", "structure": {"cell": {"a": 5.884, "b": 3.808, "c": 6.606}, "sites": [["Ru", "4c", 0.0049, 0.25, 0.2077], ["Sb", "4c", 0.2007, 0.25, 0.5819]], "relaxed_in": "r²SCAN", "starting_structure": "a measured one from the Crystallography Open Database"}, "values": {"lines_allowed_by_symmetry": 12, "strongest_line_cm-1": null, "strongest_line_percent_of_area": null, "strongest_line_efficiency_1e-9_per_cm_per_sr": null, "total_efficiency_1e-9_per_cm_per_sr": null, "lines": [{"frequency_cm-1": 84, "symmetry": "B1g", "kinetic_energy_and_motion": "Ru 51%, Sb 49%"}, {"frequency_cm-1": 112, "symmetry": "Ag", "kinetic_energy_and_motion": "Sb 52%, Ru 48%"}, {"frequency_cm-1": 123, "symmetry": "Ag", "kinetic_energy_and_motion": "Ru 73%, Sb 27%"}, {"frequency_cm-1": 126, "symmetry": "B2g", "kinetic_energy_and_motion": "Sb 79%, Ru 21%"}, {"frequency_cm-1": 145, "symmetry": "B3g", "kinetic_energy_and_motion": "Ru 50%, Sb 50%"}, {"frequency_cm-1": 159, "symmetry": "Ag", "kinetic_energy_and_motion": "Sb 79%, Ru 21%"}, {"frequency_cm-1": 176, "symmetry": "B2g", "kinetic_energy_and_motion": "Ru 72%, Sb 28%"}, {"frequency_cm-1": 176, "symmetry": "B3g", "kinetic_energy_and_motion": "Sb 50%, Ru 50%"}, {"frequency_cm-1": 192, "symmetry": "B2g", "kinetic_energy_and_motion": "Sb 69%, Ru 31%"}, {"frequency_cm-1": 204, "symmetry": "Ag", "kinetic_energy_and_motion": "Ru 57%, Sb 43%; stretches Ru–Sb"}, {"frequency_cm-1": 205, "symmetry": "B1g", "kinetic_energy_and_motion": "Sb 51%, Ru 49%; stretches Ru–Sb"}, {"frequency_cm-1": 232, "symmetry": "B2g", "kinetic_energy_and_motion": "Ru 76%, Sb 24%; stretches Ru–Sb"}], "optical_modes_by_where_symmetry_allows_them": {"Raman": "4Ag + 2B1g + 4B2g + 2B3g", "infrared": "3B1u + B2u + 3B3u", "neither Raman nor infrared": "2Au"}}, "ground_state": {"method": "r²SCAN", "program": "dft", "energy_above_hull_meV_per_atom": 65, "magnetic_order": "none"}, "notes_on_the_results": {"notes": ["In r²SCAN the crystal has no gap, so any laser would be in resonance.", "A separate calculation of its harmonic spectrum, by frozen waves, found no imaginary mode at its own wavevectors."]}, "run_times": {"this_property": ["r²SCAN DFPT Γ-point phonons with their ground state (8 atoms, 600 k-points): 5.4 min on 16 vCPUs (AMD EPYC)."]}}